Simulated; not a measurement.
{"formula": "La5Si3O", "space_group": "P6_3/mcm", "property": "plasma frequency and Fermi velocity", "method": {"name": "r²SCAN", "program": "The DFT code and BoltzTraP2 26.3.1", "known_error": "In our tests on 28 metals, its plasma frequencies missed the measured ones by 13% in the median and were mostly too high, most of all in the magnets Fe and FeSn, at 1.7 and 2.6 times the measured."}, "notes": ["BoltzTraP2 interpolated the bands from 128 irreducible k-points. The sums over the Fermi surface are at 300 K, without spin–orbit coupling. The plasma frequency is Drude's, unscreened. All electrons are taken to have one mean free path λ, which isn't calculated. Correlations that make electrons heavier are left out."], "caution": "The crystal's structure or ground state is in some doubt; see the notes after the results.", "structure": {"cell": {"a": 8.952, "c": 6.72}, "sites": [["La", "4d", "1/3", "2/3", 0], ["La", "6g", 0.2296, 0, 0.25], ["Si", "6g", 0.6019, 0, 0.25], ["O", "2b", 0, 0, 0]], "relaxed_in": "r²SCAN", "starting_structure": "a guess, made by putting other elements into a known structure and scaling its cell"}, "values": {"plasma_frequency_eV": 1.84, "rms_fermi_velocity_1e5_m_per_s": 2.5, "resistivity_times_mean_free_path_1e-16_ohm_m2": 39.2, "lowest_plasma_frequency_eV": 1.57, "highest_plasma_frequency_eV": 1.96, "resistivity_times_mean_free_path_along_best_axis_1e-16_ohm_m2": 35.9, "resistivity_times_mean_free_path_along_worst_axis_1e-16_ohm_m2": 47.7}, "ground_state": {"method": "r²SCAN", "program": "dft", "energy_above_hull_meV_per_atom": 25, "magnetic_order": "none"}, "notes_on_the_results": {"notes": ["The plasma frequency is 1.96 eV in the ab plane and 1.57 along c, with a root mean square of 1.84. On their own k-mesh, these sums have 0.54 states per eV and atom at the Fermi level.", "The resistivity times λ is 35.9 × 10⁻¹⁶ Ω m² in the ab plane and 47.7 along c, with a harmonic mean of 39.2.", "The remaining notes are on the crystal's structure and ground state.", "Another structure of this formula, one from Alexandria in space group I4/mcm, lies 7 meV per atom below the crystal."]}, "run_times": {"this_property": ["r²SCAN single point with band energies, 5 runs (18 atoms, 150 k-points): from 16 s (bands at 24 k-points) to 88 s (bands at 320 k-points) on 16 vCPUs (AMD EPYC), summing to 3.5 min.", "BoltzTraP2, band interpolation and Boltzmann transport, 3 runs (18 atoms, 8 bands): from 2 s (24 irreducible k-points) to 3 s (128 irreducible k-points) on 4 vCPUs (AMD EPYC), summing to 7 s.", "Together these used 57 vCPU-minutes."]}}